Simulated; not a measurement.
{"formula": "AgGa3Al", "space_group": "P6_3mc", "property": "electric field gradients and quadrupole couplings", "method": {"name": "r²SCAN", "program": "dft", "known_error": "In our tests on 74 crystals, 83 quadrupole couplings of various elements lay typically 10% from the measured ones, and within 25% four times in five, though small ones can be far off."}, "notes": ["The gradients are for atoms at rest. Vzz is the tensor's principal value of largest size. A coupling is the size of eQVzz/h, for the isotope's tabulated quadrupole moment Q (Stone, IAEA, INDC(NDS)-0833, 2021). A site's number counts its element's sites in the structure's order."], "caution": "Some of these results are doubtful; see the notes after them.", "values": {"sites": {"Ag": {"Vzz_1e21_V_per_m2": 1.4, "asymmetry": 0.0}, "Ga1": {"Vzz_1e21_V_per_m2": -1.69, "asymmetry": 0.0, "isotope": "69Ga", "quadrupole_coupling_size_MHz": 7.0, "highest_NQR_line_MHz": 3.5}, "Ga2": {"Vzz_1e21_V_per_m2": -4.1, "asymmetry": 0.0, "isotope": "69Ga", "quadrupole_coupling_size_MHz": 17.0, "highest_NQR_line_MHz": 8.49}, "Ga3": {"Vzz_1e21_V_per_m2": -3.03, "asymmetry": 0.0, "isotope": "69Ga", "quadrupole_coupling_size_MHz": 12.5, "highest_NQR_line_MHz": 6.27}, "Al": {"Vzz_1e21_V_per_m2": -0.03}}}, "structure": {"cell": {"a": 2.939, "c": 22.727}, "sites": [["Ag", "2b", "1/3", "2/3", 0], ["Ga", "2a", 0, 0, 0.1009], ["Ga", "2b", "1/3", "2/3", 0.4006], ["Ga", "2b", "1/3", "2/3", 0.704], ["Al", "2a", 0, 0, 0.3031]], "relaxed_in": "r²SCAN", "starting_structure": "a calculated one from the Alexandria database"}, "ground_state": {"method": "r²SCAN", "program": "dft", "energy_above_hull_meV_per_atom": 99, "magnetic_order": "none"}, "notes_on_the_results": {"notes": ["At Al, a coarser mesh of k-points changes the gradient by 28%.", "By Löwdin's projections, Al's p orbital along the axis of Vzz holds 0.62 electrons, and the two across it 0.64 each on average. These counts move charge from anions to cations, so they compare only between sites with like neighbours, and to about 0.03 electron. In our tests an imbalance of under 0.2 electron followed the gradient poorly.", "At Ag, Ga1, Ga2 and Ga3, a coarser mesh of k-points may change the gradient by up to a quarter, or by 0.04 × 10²¹ V/m² where it is small.", "At Al the asymmetry comes out as 0.00, with Vzz along c, and 27Al's coupling and highest NQR line as 0.096 and 0.029 MHz. Only Vzz is given as a value, and it shows only that the gradient is near zero, since in a metal so small a one may be mostly the k-mesh's noise."]}, "run_times": {"this_property": ["r²SCAN single point with electric field gradients (10 atoms, 3,136 k-points): 25 s on 16 vCPUs (AMD EPYC).", "r²SCAN single point with electric field gradients (10 atoms, 1,452 k-points): 35 s on 4 vCPUs (AMD EPYC).", "r²SCAN single point (10 atoms, 867 k-points): 33 s on 4 vCPUs (AMD EPYC).", "Together these used 11 vCPU-minutes."]}}